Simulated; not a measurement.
{"material": "Ni₂In₃ on N-terminated diamond(110)", "family": "contacts to diamond", "design": {"semiconductor": "diamond", "face": "(110)", "contact": "Ni2In3", "termination": "N"}, "name": "Ni₂In₃ on N-terminated diamond(110)", "semiconductor": "diamond", "semiconductor_face": "(110)", "contact": "Ni2In3", "contact_structure": "relaxed from COD 1538148", "contact_space_group": "P-3m1", "spin": "none, so any magnetic order is left out", "terminating_element": "N", "segregated_element": null, "method": "Periodic cells of alternating semiconductor and contact, each with two interfaces and its own orientation of the contact, which takes the strain. The learned potential PET-MAD chose each cell's endings and arrangement. Our DFT code then relaxed all but the semiconductor's middle in r²SCAN (PAW, 480 eV). A barrier joins r²SCAN's Fermi level to the bulk's HSE06 band edges through the electrostatic potential in that middle, with spin–orbit coupling in the valence edge. It and the interface energy are means of the cell's two interfaces. The interface energy is against the bulk semiconductor and the strained contact, whose strain energy is the learned potential's, at the chemical potentials given, which are in the middle of any range that is left free, and against the pure element for any added atoms. That with no reservoir has each cell at the potentials that favour it least, of those that the two crystals allow. A relaxation has settled once its forces are under 0.12 eV/Å and the next step promises under 0.03 eV, or once they are under 0.35 eV/Å and two steps have gained under 0.03 eV.", "check_against_measurements": {"summary": "This method failed its comparison with measurements on such contacts. Against published hole barriers of 38 contacts on bare or terminated diamond, it was 0.62 eV off (root mean square), and 0.31 eV too high on average. The difference between two contacts or terminations was 0.66 eV off, which ties with the 0.67 eV of predicting none. Compounds and interface energies are unchecked. That comparison came before terminated faces were made to keep their order, and a rerun of most of those cases was no better. The calculated gap is 5.30 eV, against a measured 5.47 (as quoted by Baumann and Nemanich, Journal of Applied Physics 83, 2072, 1998). So these values are this method's, and aren't known to be a real contact's.", "properties": {}}, "notes": ["with one cell, the barrier is that of the arrangement found, and another search could give a different one", "every interface is clean and at 0 K; the search lets the outer 3 to 4 Å of each crystal mix, which for a reactive metal can take up most or all of the contact, as that may be only 11 Å thick", "the search is short and can miss the lowest arrangement, and the barriers have no image lowering or band bending", "the k-mesh is shifted to leave out the zone's centre, so states at a band's very edge aren't sampled; a negative barrier means that the Fermi level lies in the band, and its size is rough", "VASP supplied the band edges' small steps from the k-mesh to the true extrema, and the spin–orbit shift", "each face has one terminating atom for each of its outer atoms, and the search favoured arrangements that keep that layer on it under the contact"], "electron_barrier_eV": 2.25, "hole_barrier_eV": 3.05, "hse06_band_gap_eV": 5.3, "interface_energy_J_per_m2": 6.37, "interface_energy_with_no_reservoir_J_per_m2": 6.44, "values_are": "means over the cells", "cells_without_a_result": 0, "barrier_standard_error_eV": 0.17, "barrier_standard_error_is": "from the 0.17 eV by which such a contact's cells usually scatter", "chemical_potentials_against_the_elements_eV": {"C": 0.0, "Ni": -0.28, "In": -0.19}, "cells": [{"contact_face": "(01-11)", "contact_strains_percent": [-0.6, -5.2], "area_angstrom2": 53.8, "formula": "C156In22N24Ni13", "electron_barrier_eV": 2.25, "hole_barrier_eV": 3.05, "interface_energy_J_per_m2": 6.37, "rough_electron_barriers_at_the_semiconductors_upper_and_lower_faces_from_the_field_in_its_middle_eV": [2.31, 2.18], "k_mesh": [6, 2, 1], "largest_force_eV_per_angstrom": 0.2, "relaxation_settled": true, "thickest_mixed_layer_angstrom": 0.0, "contact_atoms": 35, "contact_atoms_over_3.6_angstrom_from_the_semiconductors": 30, "structure_from_the_learned_potential": {"lattice_angstrom": [[2.518, 3.561, 0.0], [-10.071, 7.121, 0.0], [3.801, -2.121, 32.198]], "species": ["In", "In", "Ni", "Ni", "In", "In", "Ni", "Ni", "In", "In", "In", "In", "N", "N", "N", "N", "N", "N", "N", "N", "N", "N", "N", "N", "C", "C", "C", "C", "C", "C", "C", "C", "C", "C", "C", "C", "C", "C", "C", "C", "C", "C", "C", "C", "C", "C", "C", "C", "C", "C", "C", "C", "C", "C", "C", "C", "C", "C", "C", "C", "C", "C", "C", "C", "C", "C", "C", "C", "C", "C", "C", "C", "C", "C", "C", "C", "C", "C", "C", "C", "C", "C", "C", "C", "C", "C", "C", "C", "C", "C", "C", "C", "C", "C", "C", "C", "C", "C", "C", "C", "C", "C", "C", "C", "C", "C", "C", "C", "C", "C", "C", "C", "C", "C", "C", "C", "C", "C", "C", "C", "C", "C", "C", "C", "C", "C", "C", "C", "C", "C", "C", "C", "C", "C", "C", "C", "C", "C", "C", "C", "C", "C", "C", "C", "C", "C", "C", "C", "C", "C", "C", "C", "C", "C", "C", "C", "C", "C", "C", "C", "C", "C", "C", "C", "C", "C", "C", "C", "C", "C", "C", "C", "C", "C", "C", "C", "C", "C", "C", "C", "N", "N", "N", "N", "N", "N", "N", "N", "N", "N", "N", "N", "Ni", "In", "In", "In", "In", "Ni", "Ni", "In", "In", "Ni", "Ni", "In", "In", "In", "In", "Ni", "Ni", "In", "In", "Ni", "Ni", "In", "In"], "cartesian_positions_angstrom": [[0.602, 1.785, -14.483], [-3.137, 7.181, -14.257], [0.548, 4.412, -13.997], [-5.586, 6.311, -13.785], [-1.829, 3.379, -13.582], [-5.446, 8.924, -13.555], [-7.727, 7.836, -13.063], [-1.489, 5.823, -12.989], [-7.658, 10.41, -12.397], [-3.857, 4.884, -12.045], [-0.102, 4.412, -11.35], [-6.202, 7.183, -11.275], [-3.476, 5.293, -9.553], [-2.778, 6.332, -9.532], [-0.857, 5.268, -9.472], [-5.441, 6.308, -9.466], [-2.317, 2.629, -9.375], [-6.494, 5.378, -9.383], [-8.792, 8.885, -9.347], [-1.092, 1.782, -9.325], [-7.595, 9.789, -9.322], [-7.72, 6.23, -9.325], [0.107, 2.653, -9.321], [-6.404, 8.931, -9.314], [-3.728, 4.445, -8.309], [-2.554, 7.124, -8.299], [-3.863, 8.015, -8.241], [-1.135, 4.46, -8.232], [-2.43, 3.562, -8.238], [-5.16, 7.124, -8.234], [0.071, 3.554, -8.134], [-7.62, 7.12, -8.132], [-1.191, 0.891, -8.129], [-8.817, 8.023, -8.127], [-6.368, 8.028, -8.132], [-10.061, 7.119, -8.124], [-3.786, 5.327, -7.009], [-2.526, 6.234, -7.004], [-5.073, 6.212, -6.988], [-1.228, 5.366, -6.981], [-6.329, 5.306, -6.936], [-2.481, 2.697, -6.941], [-1.23, 1.793, -6.893], [-7.577, 6.221, -6.893], [0.032, 2.677, -6.885], [-6.32, 8.893, -6.878], [-8.813, 8.894, -6.868], [-7.557, 9.79, -6.873], [-5.026, 3.551, -5.706], [-3.768, 4.448, -5.708], [-3.777, 7.984, -5.681], [-2.502, 3.572, -5.68], [-5.04, 7.099, -5.685], [-1.248, 4.47, -5.685], [0.008, 3.571, -5.645], [-6.301, 7.989, -5.647], [-7.56, 7.107, -5.634], [-1.252, 0.9, -5.637], [-0.001, 0.001, -5.63], [-8.812, 8.003, -5.626], [-2.517, 6.229, -4.424], [-3.777, 5.339, -4.427], [-5.035, 6.221, -4.419], [-1.258, 5.348, -4.419], [-6.295, 5.33, -4.414], [-2.519, 2.679, -4.408], [-7.552, 6.222, -4.391], [-1.26, 1.789, -4.395], [-0.001, 2.676, -4.389], [-6.291, 8.891, -4.395], [1.26, 1.783, -4.389], [-7.551, 9.789, -4.387], [-7.553, 7.121, -3.147], [-6.294, 8.011, -3.147], [-2.518, 7.121, -3.147], [-3.777, 4.451, -3.147], [-5.036, 7.121, -3.147], [-3.777, 8.011, -3.147], [-2.518, 3.561, -3.147], [-1.259, 4.451, -3.147], [-7.553, 10.682, -3.147], [-8.812, 8.011, -3.147], [0.0, 3.561, -3.147], [-1.259, 0.89, -3.147], [-6.294, 8.902, -1.888], [-7.553, 6.231, -1.888], [-3.777, 5.341, -1.888], [-2.518, 6.231, -1.888], [-6.294, 5.341, -1.888], [-5.036, 6.231, -1.888], [-1.259, 5.341, -1.888], [-2.518, 2.67, -1.888], [-8.812, 8.902, -1.888], [-7.553, 9.792, -1.888], [-1.259, 1.78, -1.888], [0.0, 2.67, -1.888], [-7.553, 7.121, -0.629], [-6.294, 8.011, -0.629], [-2.518, 7.121, -0.629], [-3.777, 4.451, -0.629], [-5.036, 7.121, -0.629], [-3.777, 8.011, -0.629], [-2.518, 3.561, -0.629], [-1.259, 4.451, -0.629], [-7.553, 10.682, -0.629], [-8.812, 8.011, -0.629], [0.0, 3.561, -0.629], [1.259, 4.451, -0.629], [-6.294, 8.902, 0.629], [-7.553, 6.231, 0.629], [-3.777, 5.341, 0.629], [-2.518, 6.231, 0.629], [-6.294, 5.341, 0.629], [-5.036, 6.231, 0.629], [-1.259, 5.341, 0.629], [-2.518, 2.67, 0.629], [-8.812, 8.902, 0.629], [-7.553, 9.792, 0.629], [-1.259, 1.78, 0.629], [0.0, 2.67, 0.629], [-7.553, 7.121, 1.888], [-6.294, 8.011, 1.888], [-2.518, 7.121, 1.888], [-3.777, 4.451, 1.888], [-5.036, 7.121, 1.888], [-3.777, 8.011, 1.888], [-2.518, 3.561, 1.888], [-1.259, 4.451, 1.888], [-7.553, 10.682, 1.888], [-8.812, 8.011, 1.888], [0.0, 3.561, 1.888], [1.259, 4.451, 1.888], [-6.294, 8.902, 3.147], [-7.553, 6.231, 3.147], [-3.777, 5.341, 3.147], [-2.518, 6.231, 3.147], [-6.294, 5.341, 3.147], [-5.036, 6.231, 3.147], [-1.259, 5.341, 3.147], [-2.518, 2.67, 3.147], [-8.812, 8.902, 3.147], [-7.553, 9.792, 3.147], [-1.259, 1.78, 3.147], [0.0, 2.67, 3.147], [-3.778, 4.452, 4.374], [-1.26, 4.442, 4.379], [-2.523, 3.563, 4.373], [-5.037, 3.568, 4.376], [-0.003, 3.552, 4.399], [-6.291, 4.463, 4.405], [1.255, 4.441, 4.404], [-5.032, 7.135, 4.408], [-7.552, 7.121, 4.433], [0.002, -0.003, 4.431], [-6.298, 8.017, 4.429], [-8.812, 8.011, 4.431], [-2.5, 6.234, 5.608], [-1.265, 5.339, 5.614], [-3.758, 5.345, 5.616], [-2.528, 2.673, 5.617], [-1.29, 1.774, 5.645], [-5.002, 6.242, 5.653], [-0.027, 2.662, 5.675], [-6.266, 5.358, 5.682], [-7.547, 6.231, 5.714], [1.245, 1.781, 5.711], [-6.291, 8.894, 5.726], [-7.567, 9.8, 5.732], [-4.988, 3.55, 6.851], [-3.738, 4.45, 6.853], [-2.545, 3.558, 6.862], [-1.298, 4.467, 6.868], [1.169, 4.479, 6.926], [-0.098, 3.564, 6.927], [-6.185, 4.456, 6.928], [-4.943, 7.104, 6.937], [-8.821, 8.039, 6.998], [-7.559, 7.108, 6.998], [-6.219, 7.984, 6.999], [2.433, 3.599, 7.007], [-2.468, 6.21, 8.035], [-3.639, 5.315, 8.054], [-1.294, 5.353, 8.065], [-2.638, 2.684, 8.071], [-1.438, 1.852, 8.08], [-4.834, 6.161, 8.091], [-0.344, 2.729, 8.143], [-5.926, 5.285, 8.158], [-8.691, 8.879, 8.215], [-7.779, 6.273, 8.236], [-5.937, 8.774, 8.23], [-7.92, 9.911, 8.263], [0.001, 0.242, 9.887], [-3.288, 7.711, 9.993], [-0.026, 3.085, 10.322], [-8.385, 6.064, 11.232], [-2.326, 4.407, 11.368], [-8.482, 8.775, 11.725], [-2.215, 7.014, 12.013], [-0.655, 0.633, 12.399], [-4.513, 5.977, 12.44], [-4.289, 8.499, 12.937], [-0.507, 3.197, 13.03], [-6.82, 7.627, 13.332], [-3.024, 2.283, 13.418], [1.148, 1.99, 14.536], [-5.161, 3.808, 14.642], [-1.376, 1.134, 14.919], [-5.195, 6.481, 14.974], [-1.107, 3.62, 15.681], [-7.506, 5.436, 15.55], [-7.283, 7.946, 16.136], [-3.422, 2.593, 16.192], [-9.857, 7.053, 16.522], [-3.429, 5.294, 16.52]]}, "structure_relaxed_in_r2scan": {"lattice_angstrom": [[2.518, 3.561, 0.0], [-10.071, 7.121, 0.0], [3.859, -2.198, 32.45]], "species": ["In", "In", "Ni", "Ni", "In", "In", "Ni", "Ni", "In", "In", "In", "In", "N", "N", "N", "N", "N", "N", "N", "N", "N", "N", "N", "N", "C", "C", "C", "C", "C", "C", "C", "C", "C", "C", "C", "C", "C", "C", "C", "C", "C", "C", "C", "C", "C", "C", "C", "C", "C", "C", "C", "C", "C", "C", "C", "C", "C", "C", "C", "C", "C", "C", "C", "C", "C", "C", "C", "C", "C", "C", "C", "C", "C", "C", "C", "C", "C", "C", "C", "C", "C", "C", "C", "C", "C", "C", "C", "C", "C", "C", "C", "C", "C", "C", "C", "C", "C", "C", "C", "C", "C", "C", "C", "C", "C", "C", "C", "C", "C", "C", "C", "C", "C", "C", "C", "C", "C", "C", "C", "C", "C", "C", "C", "C", "C", "C", "C", "C", "C", "C", "C", "C", "C", "C", "C", "C", "C", "C", "C", "C", "C", "C", "C", "C", "C", "C", "C", "C", "C", "C", "C", "C", "C", "C", "C", "C", "C", "C", "C", "C", "C", "C", "C", "C", "C", "C", "C", "C", "C", "C", "C", "C", "C", "C", "C", "C", "C", "C", "C", "C", "N", "N", "N", "N", "N", "N", "N", "N", "N", "N", "N", "N", "Ni", "In", "In", "In", "In", "Ni", "Ni", "In", "In", "Ni", "Ni", "In", "In", "In", "In", "Ni", "Ni", "In", "In", "Ni", "Ni", "In", "In"], "cartesian_positions_angstrom": [[0.536, 1.822, -14.614], [-3.229, 7.193, -14.558], [0.531, 4.456, -14.204], [-5.674, 6.302, -14.04], [-1.875, 3.456, -13.844], [-5.574, 8.935, -13.778], [-7.803, 7.825, -13.144], [-1.562, 5.914, -13.232], [-7.738, 10.423, -12.458], [-3.929, 4.917, -12.393], [-0.209, 4.669, -11.564], [-6.139, 6.965, -11.515], [-3.472, 5.273, -9.565], [-2.788, 6.311, -9.556], [-0.851, 5.263, -9.492], [-5.451, 6.319, -9.499], [-2.319, 2.614, -9.397], [-6.492, 5.398, -9.396], [-8.782, 8.901, -9.323], [-1.074, 1.776, -9.336], [-7.589, 9.788, -9.322], [-7.74, 6.236, -9.326], [0.107, 2.643, -9.325], [-6.403, 8.929, -9.32], [-3.72, 4.438, -8.323], [-2.559, 7.126, -8.317], [-3.862, 8.017, -8.253], [-1.126, 4.46, -8.256], [-2.423, 3.551, -8.253], [-5.165, 7.118, -8.26], [0.075, 3.541, -8.138], [-7.624, 7.12, -8.129], [-1.193, 0.898, -8.135], [-8.822, 8.025, -8.118], [-6.368, 8.033, -8.135], [-10.067, 7.114, -8.118], [-3.772, 5.327, -7.017], [-2.516, 6.242, -7.01], [-5.064, 6.207, -6.992], [-1.224, 5.361, -6.987], [-6.33, 5.318, -6.948], [-2.481, 2.695, -6.946], [-1.234, 1.788, -6.89], [-7.581, 6.223, -6.891], [0.028, 2.675, -6.876], [-6.325, 8.896, -6.872], [-8.812, 8.899, -6.858], [-7.556, 9.795, -6.86], [-5.036, 3.557, -5.712], [-3.777, 4.454, -5.714], [-3.785, 7.995, -5.693], [-2.51, 3.575, -5.69], [-5.043, 7.101, -5.691], [-1.254, 4.47, -5.689], [0.005, 3.576, -5.647], [-6.302, 7.995, -5.645], [-7.559, 7.109, -5.635], [-1.255, 0.901, -5.635], [-0.002, 0.006, -5.624], [-8.811, 8.007, -5.622], [-2.515, 6.234, -4.43], [-3.774, 5.339, -4.431], [-5.034, 6.221, -4.422], [-1.258, 5.349, -4.422], [-6.293, 5.329, -4.416], [-2.519, 2.683, -4.414], [-7.552, 6.22, -4.395], [-1.261, 1.791, -4.395], [-0.004, 2.68, -4.394], [-6.294, 8.894, -4.394], [1.256, 1.785, -4.386], [-7.555, 9.789, -4.387], [-7.553, 7.121, -3.147], [-6.294, 8.011, -3.147], [-2.518, 7.121, -3.147], [-3.777, 4.451, -3.147], [-5.036, 7.121, -3.147], [-3.777, 8.011, -3.147], [-2.518, 3.561, -3.147], [-1.259, 4.451, -3.147], [-7.553, 10.682, -3.147], [-8.812, 8.011, -3.147], [0.0, 3.561, -3.147], [-1.259, 0.89, -3.147], [-6.294, 8.902, -1.888], [-7.553, 6.231, -1.888], [-3.777, 5.341, -1.888], [-2.518, 6.231, -1.888], [-6.294, 5.341, -1.888], [-5.036, 6.231, -1.888], [-1.259, 5.341, -1.888], [-2.518, 2.67, -1.888], [-8.812, 8.902, -1.888], [-7.553, 9.792, -1.888], [-1.259, 1.78, -1.888], [0.0, 2.67, -1.888], [-7.553, 7.121, -0.629], [-6.294, 8.011, -0.629], [-2.518, 7.121, -0.629], [-3.777, 4.451, -0.629], [-5.036, 7.121, -0.629], [-3.777, 8.011, -0.629], [-2.518, 3.561, -0.629], [-1.259, 4.451, -0.629], [-7.553, 10.682, -0.629], [-8.812, 8.011, -0.629], [0.0, 3.561, -0.629], [1.259, 4.451, -0.629], [-6.294, 8.902, 0.629], [-7.553, 6.231, 0.629], [-3.777, 5.341, 0.629], [-2.518, 6.231, 0.629], [-6.294, 5.341, 0.629], [-5.036, 6.231, 0.629], [-1.259, 5.341, 0.629], [-2.518, 2.67, 0.629], [-8.812, 8.902, 0.629], [-7.553, 9.792, 0.629], [-1.259, 1.78, 0.629], [0.0, 2.67, 0.629], [-7.553, 7.121, 1.888], [-6.294, 8.011, 1.888], [-2.518, 7.121, 1.888], [-3.777, 4.451, 1.888], [-5.036, 7.121, 1.888], [-3.777, 8.011, 1.888], [-2.518, 3.561, 1.888], [-1.259, 4.451, 1.888], [-7.553, 10.682, 1.888], [-8.812, 8.011, 1.888], [0.0, 3.561, 1.888], [1.259, 4.451, 1.888], [-6.294, 8.902, 3.147], [-7.553, 6.231, 3.147], [-3.777, 5.341, 3.147], [-2.518, 6.231, 3.147], [-6.294, 5.341, 3.147], [-5.036, 6.231, 3.147], [-1.259, 5.341, 3.147], [-2.518, 2.67, 3.147], [-8.812, 8.902, 3.147], [-7.553, 9.792, 3.147], [-1.259, 1.78, 3.147], [0.0, 2.67, 3.147], [-3.774, 4.451, 4.378], [-1.26, 4.444, 4.383], [-2.519, 3.56, 4.378], [-5.034, 3.569, 4.382], [-0.005, 3.552, 4.407], [-6.289, 4.461, 4.41], [1.255, 4.441, 4.41], [-5.032, 7.132, 4.411], [-7.553, 7.12, 4.431], [0.001, -0.005, 4.436], [-6.297, 8.019, 4.43], [-8.813, 8.013, 4.434], [-2.503, 6.236, 5.61], [-1.274, 5.337, 5.612], [-3.762, 5.342, 5.618], [-2.532, 2.67, 5.62], [-1.29, 1.77, 5.653], [-5.0, 6.242, 5.658], [-0.029, 2.664, 5.688], [-6.265, 5.352, 5.692], [-7.54, 6.233, 5.714], [1.248, 1.786, 5.712], [-6.281, 8.889, 5.729], [-7.56, 9.799, 5.737], [-4.993, 3.542, 6.864], [-3.743, 4.455, 6.86], [-2.553, 3.553, 6.864], [-1.305, 4.473, 6.871], [1.172, 4.482, 6.943], [-0.107, 3.563, 6.954], [-6.184, 4.458, 6.961], [-4.947, 7.095, 6.951], [-8.794, 8.046, 7.004], [-7.558, 7.098, 6.996], [-6.218, 7.972, 7.011], [2.444, 3.608, 7.025], [-2.479, 6.209, 8.052], [-3.636, 5.325, 8.06], [-1.301, 5.364, 8.064], [-2.65, 2.678, 8.068], [-1.434, 1.857, 8.097], [-4.845, 6.16, 8.126], [-0.361, 2.741, 8.167], [-5.931, 5.279, 8.196], [-8.602, 8.864, 8.226], [-7.795, 6.254, 8.236], [-5.957, 8.762, 8.239], [-7.904, 9.937, 8.274], [-0.08, 0.18, 9.969], [-3.55, 7.903, 10.2], [-0.03, 2.938, 10.362], [-8.452, 6.06, 11.303], [-2.354, 4.394, 11.298], [-8.523, 8.721, 11.845], [-2.22, 6.98, 12.011], [-0.706, 0.588, 12.459], [-4.463, 5.898, 12.592], [-4.301, 8.456, 12.919], [-0.57, 3.173, 13.036], [-6.817, 7.576, 13.373], [-3.052, 2.251, 13.439], [1.124, 1.942, 14.566], [-5.181, 3.76, 14.676], [-1.407, 1.085, 14.922], [-5.209, 6.448, 15.044], [-1.162, 3.586, 15.664], [-7.508, 5.398, 15.603], [-7.27, 7.897, 16.175], [-3.472, 2.553, 16.242], [-9.864, 7.02, 16.555], [-3.481, 5.26, 16.627]]}}], "notes_on_the_results": {"notes": ["the search could add or remove atoms at the chemical potentials given, as if from a reservoir, and the interface energy includes what that gained; had the two crystals been their only source, with pure elements left over, the same cells would give 6.44 J/m², or less if those elements reacted in turn"]}, "run_times": ["structure search with the learned potential PET-MAD, 2 runs (215 to 238 atoms): 1,638 to 1,650 s each on 16 vCPUs (AMD EPYC).", "r²SCAN relaxation in our DFT code (215 atoms): 514 s on 16 vCPUs (AMD EPYC).", "r²SCAN single point in our DFT code (215 atoms): 389 s on 16 vCPUs (AMD EPYC)."]}